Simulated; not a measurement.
{"formula": "Ba4SrGa5Sn", "space_group": "P-6m2", "property": "orbital make-up of the electronic states", "method": {"name": "r²SCAN, with Löwdin's projections of the states", "program": "our DFT code", "known_error": "In our tests on 61 crystals, our DFT code and VASP agreed within 0.05 eV on a centre and 1 point on a share nine times in ten, but another choice of orbitals often changes a share by 10 to 60% of itself, and typically moves a centre by 0.1 eV, or by 0.3 for an early metal's d and 0.7 for a metal's p."}, "notes": ["Our DFT code projects the states on free atoms' orbitals, made orthogonal by Löwdin's method, and our own script averages over energy, so counts and shares are approximate.", "A shell's centre is the mean energy of the middle 80% of its filled states, over all its element's atoms, and its marks are the means around their 10% and 90% points. Its count includes its share of the bonds, so a formally empty shell has one too.", "Energies are from the Fermi level, and states are counted down to −17 eV. A shell may have gaps between its marks, so its centre is a mean and needn't be a level. Weight in a distant band can pull a mark far out, and the centre too.", "Densities of states are of both spins, and are converged to about 5%, except beside narrow peaks and in dips. Those at the Fermi level are averaged over about 0.1 eV, so beside a steep edge they take in its tail.", "The rest of the states lies in shells that aren't named, such as most elements' outer s, or in no orbital, as between the atoms. Most metals' empty p shells aren't projected on, so their neighbours' counts and shares take in part of that weight.", "The empty d shells of Ba and Sr are projected on for the shares, and not for the counts.", "The d shells of Ba and Sr are wide enough to take in part of the neighbours' states, so their weight at the Fermi level can be too high.", "These states are calculated without spin–orbit coupling, which would split Ba 5p and Sn 5p."], "structure": {"cell": {"a": 5.958, "c": 10.861}, "sites": [["Ba", "2g", 0, 0, 0.3302], ["Ba", "2h", "1/3", "2/3", 0.204], ["Sr", "1e", "2/3", "1/3", 0], ["Ga", "2i", "2/3", "1/3", 0.3269], ["Ga", "3k", 0.485, 0.515, 0.5], ["Sn", "1a", 0, 0, 0]], "relaxed_in": "r²SCAN", "starting_structure": "a calculated one from the Open Quantum Materials Database"}, "values": {"filled_shells": {"Ba 5p": {"electrons_per_atom": 5.9, "centre_eV": -14.19, "lower_mark_eV": -14.7, "upper_mark_eV": -13.5}, "Ga 4s": {"electrons_per_atom": 1.2, "centre_eV": -5.88, "lower_mark_eV": -8.9, "upper_mark_eV": -2.8}, "Ga 4p": {"electrons_per_atom": 2.6, "centre_eV": -2.38, "lower_mark_eV": -8.2, "upper_mark_eV": -0.4}, "Sn 5s": {"electrons_per_atom": 1.7, "centre_eV": -6.47, "lower_mark_eV": -6.7, "upper_mark_eV": -6.1}, "Sn 5p": {"electrons_per_atom": 4.3, "centre_eV": -1.07, "lower_mark_eV": -1.8, "upper_mark_eV": -0.5}}, "states_at_the_fermi_level_per_eV_per_atom": 0.29, "mean_states_per_eV_per_atom_in_ranges_from_the_fermi_level": {"−1.5 to 0 eV": 0.68, "−0.3 to 0 eV": 0.46, "0 to 0.3 eV": 0.19, "0 to 1.5 eV": 0.5}, "shares_at_the_fermi_level_percent": {"Ga 4p": 44, "Ba 5d": 28, "Sn 5p": 12, "Sr 4d": 8, "Ga 4s": 3, "the rest": 5}, "states_at_the_fermi_level_per_eV_per_atom_of_its_element": {"Ba 5d": 0.23, "Sr 4d": 0.27, "Ga 4s": 0.017, "Ga 4p": 0.29, "Sn 5s": 0.005, "Sn 5p": 0.38}}, "ground_state": {"method": "r²SCAN", "program": "our DFT code", "energy_above_hull_meV_per_atom": 12, "magnetic_order": "none"}, "notes_on_the_results": {"notes": ["Within 1.5 eV of the Fermi level the density of states, per eV and atom and averaged over about 0.1 eV, is highest (1.02) at +1.05 eV. Within 1.5 eV of the Fermi level it is lowest (0.15) at +0.50 eV."]}, "run_times": {"this_property": ["Our DFT code, r²SCAN single point with density of states, 2 runs (11 atoms, 196 k-points, 1,014-point k-mesh for the density of states): 36 to 38 s each on 16 vCPUs (AMD EPYC).", "Of these, the runs added for the analysis of the shells (methods run: r²SCAN) used 9.6 vCPU-minutes.", "Of these, the runs added for the analysis of the Fermi level (methods run: r²SCAN) used 10 vCPU-minutes.", "A calculation may also rest on runs that weren't added for it."]}}